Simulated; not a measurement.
{"property": "core-level binding energies and their shifts (XPS)", "surface": "bare Ru(0001)", "species": "Ta(NMe2)5 (pentakis(dimethylamido)tantalum), adsorbed whole. Its Ta is bonded to 2 Ru of the surface; 3 of its N are each bonded to 1 Ru of the surface; 2 of its H are each bonded to 1 Ru of the surface; 2 of its C are each bonded to 1 Ru of the surface.", "structure_from": "r²SCAN+rVV10 in our DFT code relaxed it, after a search with a learned potential. It's the lowest structure found in which the adsorbate stays whole, but the search also met a lower product of a reaction. In that functional it lies at -2.40 eV from the clean slab and the free adsorbate.", "series": ["Core levels after adsorption of compounds of Ta on bare Ru(0001), changing the ligands", "Core levels after adsorption of Ta(NMe2)5 on the close-packed faces of bare metals, changing the metal", "Core levels after adsorption of Ta(NMe2)5 on the metals, nitrides and oxides that meet in selective deposition, changing the surface", "Core levels after adsorption of Ta(NMe2)5 on Ru(0001), changing how the surface is ended"], "slab": "The slab was cut from the bulk crystal, with 4 atomic layers. The lowest 2 are held at the bulk's places. Here its cell has 64 Ru, Ta, 10 C, 5 N and 30 H in all, on 1.01 nm², which makes 0.99 of the added species per nm².", "definition": "A binding energy is the energy that takes one electron out of that atom's core shell, with the other electrons relaxed and the nuclei held, as in the main line of an X-ray photoelectron spectrum (XPS). It counts from the Fermi level. For a shift from a gas, the clean face's work function is added. A shift is this line less the other, so that a positive one is a higher binding energy. Its initial-state part is the change in the depth of the shell's Kohn–Sham level without a hole, and its final-state part is the rest, which is negative where the hole is better screened. Satellites, multiplets and vibrations are left out.", "method": "Plane-wave PAW DFT in VASP 6.6.1, in r²SCAN, RPBE and PBEsol, all on that one structure, with a cutoff of 450 eV, real-space projectors, Gaussian smearing of 0.15 eV, a shifted 3×3 mesh, and the Coulomb kernel cut off across the vacuum. The PAW files are Ru, Ta_pv, C, N_GW and H. Each energy is the difference of two self-consistent total energies, with and without the hole (ΔSCF). The hole is spherical and has no spin, and the rest of the core is frozen. The runs have no spin. The electron goes to the Fermi level. Our own classical correction, for a charge and its mirror image with the calculated dipole, takes out the repulsion of the hole's periodic images. Charges are Bader's, from critic2, and count the hole's own. They're only a rough guide to a shift, since a hole makes its atom's basin swell, and the border between two atoms of one element moves easily. So a species' gain of Bader electrons overstates what the hole draws from the slab, most of all where its atom is bonded to the surface. A bond here is a distance within about 0.4 Å of the sum of two covalent radii.", "scale": "The calculation gives only differences, so each functional is made to match one measured line of each element, which no shift depends on: Ta 4f7/2 at 21.6 eV from the Fermi level in tantalum (as given by the X-Ray Data Booklet); N 1s at 405.52 eV in NH3 gas (as given by Jana and Herbert, 2023); C 1s at 290.84 eV in CH4 gas (as given by Wang and Chong, 2025); Ru 3d5/2 at 280 eV from the Fermi level in ruthenium (as given by the X-Ray Data Booklet).", "known_errors": "Our lab check was on faces of metals, clean and with atoms or small molecules. r²SCAN missed 19 measured shifts of the substrate's own top atoms by 0.07 eV on average, or 20% of their mean size (RPBE by 0.06 eV and PBEsol by 0.06 eV), and by 0.1 at most, and had the right sign in 15 of the 15 of 0.2 eV or more. It missed 34 binding energies by 0.20 eV on average, or 0.05% (RPBE by 0.26 eV and PBEsol by 0.27 eV), and by 0.7 at most. In a change of those from one species or surface to another it missed by 0.29 eV, or 23% of the changes' mean size. That met our own marks. It had no case like this one, with such a species on this sort of substrate, so these values' errors may be larger. A transition metal's own line in a compound is less sure: r²SCAN missed 6 measured shifts of Ti, Cr, Fe and Co between gases by 0.45 eV on average, or 18% (HSE06 by 0.30 eV). The scale of Ta is set in a metallic crystal, and carries over to other materials less well. On such scales r²SCAN's binding energies of gases were off from measurements by -0.1 to +0.1 eV for Sn, -1.2 to -0.3 eV for Ti, -1.1 to -0.3 eV for Cr, +0.3 to +0.4 eV for Fe and +0.2 to +0.9 eV for Co (at most 0.3%), and no other element was tested. A distance between such a line and another element's has that error too, and shifts between like compounds should be surer. On the molecules by which we chose the PAW files, r²SCAN's shifts differed on average from those of all-electron PySCF, whose whole core relaxes, by 0.19 eV for Ta (6%; 3 molecules; 0.07 eV in the final-state part alone), 0.04 eV for N (1%; 8 molecules; 0.02 eV in the final-state part alone), 0.05 eV for C (1%; 10 molecules; 0.03 eV in the final-state part alone) and 0.34 eV for Ru (5%; 3 molecules; 0.07 eV in the final-state part alone). In tests on Al, Cu or Ru, a line moved by 0.02 eV on average and 0.07 at most with the holes twice as far apart, at the same coverage (6 holes, in PBEsol); by 0.01 eV on average and 0.02 at most with a finer k-mesh (6 holes, in PBEsol); by 0.04 eV on average and 0.14 at most with a cutoff of 600 eV and exact projectors (6 holes, in r²SCAN). At the top of a tall species the holes' distance moved one by 0.11 eV. No thicker slab of a metal was tested. No shift of a surface species from a free molecule was checked against measurements, and such a one also has the error of the face's vacuum level. The lines are for this coverage, and include the field of the species in the other cells. In three PBEsol tests outside metals, a quarter of the coverage moved a line by 0.14 to 0.37 eV, or 14 to 27% of the species' change to the vacuum level. A line also depends on its structure: bonds 0.02 Å shorter moved one molecule's Hf 4f by 0.22 eV.", "substrate": {"about": "Its own lines are of a hole in a supercell of 96 atoms of the bulk crystal, at the slab's calculated lattice. The scales' crystals have lattices of their own, so even a pure metal's line can differ a little from the one that sets its scale.", "binding_energy_eV": {"Ru 3d5/2": {"r²SCAN": 279.99, "RPBE": 280.0, "PBEsol": 279.99}}, "clean_face's_work_function_eV": {"r²SCAN": 5.05, "RPBE": 4.87, "PBEsol": 5.17}, "work_function_with_the_species_in_r²SCAN_eV": 3.25}, "lines": [{"line": "Ta 4f7/2", "atom": "Ta1", "which_is": "Ta in Ta(NMe2)5, bonded to 5 N, and to 2 Ru of the surface", "atoms_like_it_with_itself": 1, "bond_lengths_ang": {"N": [2.08, 2.09, 2.22, 2.29, 2.32], "surface Ru": [2.73, 2.87]}, "height_over_the_clean_face's_outermost_heavy_atom_ang": 2.5, "binding_energy_eV": {"r²SCAN": 24.29, "RPBE": 24.04, "PBEsol": 23.94}, "shifts": [{"from": "free Ta(NMe2)5's Ta bonded to 5 N", "eV": {"r²SCAN": -0.04, "RPBE": -0.1, "PBEsol": 0.21}, "initial-state_part_in_r²SCAN_eV": 2.41, "final-state_part_in_r²SCAN_eV": -2.45}], "in_r²SCAN": {"bader_charge_without_and_with_the_hole_e": [2.29, 1.82], "species'_gain_of_bader_electrons_with_the_hole": 1.12, "correction_for_the_hole's_images_already_included_eV": 0.0}}, {"line": "N 1s", "atom": "N2", "which_is": "N in Ta(NMe2)5, bonded to 2 C and Ta, and to Ru of the surface", "atoms_like_it_with_itself": 3, "bond_lengths_ang": {"C": [1.46, 1.48], "Ta": [2.29], "surface Ru": [2.27]}, "height_over_the_clean_face's_outermost_heavy_atom_ang": 2.4, "binding_energy_eV": {"r²SCAN": 398.35, "RPBE": 398.37, "PBEsol": 398.53}, "shifts": [{"from": "free Ta(NMe2)5's N bonded to 2 C and Ta (the mean of 5 such atoms, at 402.88 eV in r²SCAN, which lie from 402.74 to 403.32)", "eV": {"RPBE": 0.41, "PBEsol": 0.65}, "initial-state_part_in_r²SCAN_eV": 2.72, "final-state_part_in_r²SCAN_eV": -2.2}], "in_r²SCAN": {"bader_charge_without_and_with_the_hole_e": [-1.18, -1.16], "species'_gain_of_bader_electrons_with_the_hole": 0.71, "range_of_the_like_atoms'_initial-state_shifts_from_this_one_eV": [-0.03, 0.32], "correction_for_the_hole's_images_already_included_eV": -0.01}}, {"line": "C 1s", "atom": "C3", "which_is": "C in Ta(NMe2)5, bonded to 3 H and N, and to Ru of the surface", "atoms_like_it_with_itself": 2, "bond_lengths_ang": {"H": [1.1, 1.1, 1.12], "N": [1.46], "surface Ru": [2.59]}, "height_over_the_clean_face's_outermost_heavy_atom_ang": 2.4, "binding_energy_eV": {"r²SCAN": 285.15, "RPBE": 285.11, "PBEsol": 285.1}, "shifts": [{"from": "free Ta(NMe2)5's C bonded to 3 H and N", "eV": {"r²SCAN": -0.47, "RPBE": -0.61, "PBEsol": -0.37}, "initial-state_part_in_r²SCAN_eV": 2.24, "final-state_part_in_r²SCAN_eV": -2.71}], "in_r²SCAN": {"bader_charge_without_and_with_the_hole_e": [0.29, -0.79], "species'_gain_of_bader_electrons_with_the_hole": 0.62, "range_of_the_like_atoms'_initial-state_shifts_from_this_one_eV": [0.0, 0.2], "correction_for_the_hole's_images_already_included_eV": -0.01}}, {"line": "N 1s", "atom": "N4", "which_is": "N in Ta(NMe2)5, bonded to 2 C and Ta", "atoms_like_it_with_itself": 2, "bond_lengths_ang": {"C": [1.45, 1.45], "Ta": [2.09]}, "height_over_the_clean_face's_outermost_heavy_atom_ang": 4.5, "doubt": "With a hole in every cell the work function is under 2 eV, so the species probably draws too many electrons. In one such test, putting the holes twice as far apart cut those by 30%, and the line by 0.11 eV. The hole draws much of an electron from the slab, although it lies over 4 Å above the surface. That state may be weak in a spectrum, whose main line would then lie higher.", "binding_energy_eV": {"r²SCAN": 397.78, "RPBE": 397.82, "PBEsol": 397.99}, "shifts": [{"from": "free Ta(NMe2)5's N bonded to 2 C and Ta (the mean of 5 such atoms, at 402.88 eV in r²SCAN, which lie from 402.74 to 403.32)", "eV": {"r²SCAN": -0.05, "RPBE": -0.15, "PBEsol": 0.11}, "initial-state_part_in_r²SCAN_eV": 1.71, "final-state_part_in_r²SCAN_eV": -1.76}], "in_r²SCAN": {"bader_charge_without_and_with_the_hole_e": [-1.23, -1.17], "species'_gain_of_bader_electrons_with_the_hole": 0.83, "range_of_the_like_atoms'_initial-state_shifts_from_this_one_eV": [0.0, 0.26], "correction_for_the_hole's_images_already_included_eV": -0.1}}, {"line": "C 1s", "atom": "C5", "which_is": "C in Ta(NMe2)5, bonded to 3 H and N", "atoms_like_it_with_itself": 8, "bond_lengths_ang": {"H": [1.08, 1.1, 1.1], "N": [1.48]}, "height_over_the_clean_face's_outermost_heavy_atom_ang": 3.3, "binding_energy_eV": {"r²SCAN": 285.45, "RPBE": 285.42, "PBEsol": 285.38}, "shifts": [{"from": "free Ta(NMe2)5's C bonded to 3 H and N", "eV": {"r²SCAN": -0.17, "RPBE": -0.3, "PBEsol": -0.09}, "initial-state_part_in_r²SCAN_eV": 1.8, "final-state_part_in_r²SCAN_eV": -1.97}], "in_r²SCAN": {"bader_charge_without_and_with_the_hole_e": [0.32, -0.8], "species'_gain_of_bader_electrons_with_the_hole": 0.66, "range_of_the_like_atoms'_initial-state_shifts_from_this_one_eV": [-0.12, 0.32], "correction_for_the_hole's_images_already_included_eV": -0.02}}, {"line": "Ru 3d5/2", "atom": "Ru6", "which_is": "surface Ru bonded to H and 9 Ru, and to C of the species", "atoms_like_it_with_itself": 2, "bond_lengths_ang": {"H": [1.93], "Ru": "2.57 to 2.75", "species C": [2.59]}, "height_over_the_clean_face's_outermost_heavy_atom_ang": 0.0, "binding_energy_eV": {"r²SCAN": 279.7, "RPBE": 279.71, "PBEsol": 279.74}, "shifts": [{"from": "the substrate's own line", "eV": {"r²SCAN": -0.3, "RPBE": -0.28, "PBEsol": -0.26}, "initial-state_part_in_r²SCAN_eV": -0.28, "final-state_part_in_r²SCAN_eV": -0.02}], "in_r²SCAN": {"bader_charge_without_and_with_the_hole_e": [0.01, -0.27], "correction_for_the_hole's_images_already_included_eV": 0.0}}, {"line": "Ru 3d5/2", "atom": "Ru7", "which_is": "surface Ru bonded to 9 Ru, and to N and Ta of the species", "atoms_like_it_with_itself": 1, "bond_lengths_ang": {"Ru": "2.69 to 2.77", "species N": [2.18], "species Ta": [2.87]}, "height_over_the_clean_face's_outermost_heavy_atom_ang": 0.2, "binding_energy_eV": {"r²SCAN": 279.78, "RPBE": 279.79, "PBEsol": 279.8}, "shifts": [{"from": "the substrate's own line", "eV": {"r²SCAN": -0.22, "RPBE": -0.21, "PBEsol": -0.19}, "initial-state_part_in_r²SCAN_eV": -0.24, "final-state_part_in_r²SCAN_eV": 0.02}], "in_r²SCAN": {"bader_charge_without_and_with_the_hole_e": [-0.01, -0.27], "correction_for_the_hole's_images_already_included_eV": 0.0}}, {"line": "Ru 3d5/2", "atom": "Ru8", "which_is": "surface Ru bonded to 9 Ru, and to N of the species", "atoms_like_it_with_itself": 2, "bond_lengths_ang": {"Ru": "2.66 to 2.77", "species N": [2.27]}, "height_over_the_clean_face's_outermost_heavy_atom_ang": 0.1, "binding_energy_eV": {"r²SCAN": 279.78, "RPBE": 279.79, "PBEsol": 279.82}, "shifts": [{"from": "the substrate's own line", "eV": {"r²SCAN": -0.22, "RPBE": -0.2, "PBEsol": -0.17}, "initial-state_part_in_r²SCAN_eV": -0.16, "final-state_part_in_r²SCAN_eV": -0.06}], "in_r²SCAN": {"bader_charge_without_and_with_the_hole_e": [0.11, -0.17], "range_of_the_like_atoms'_initial-state_shifts_from_this_one_eV": [0.0, 0.08], "correction_for_the_hole's_images_already_included_eV": 0.0}}, {"line": "Ru 3d5/2", "atom": "Ru9", "which_is": "surface Ru bonded to 9 Ru, and to Ta of the species", "atoms_like_it_with_itself": 1, "bond_lengths_ang": {"Ru": "2.58 to 2.77", "species Ta": [2.73]}, "height_over_the_clean_face's_outermost_heavy_atom_ang": 0.0, "binding_energy_eV": {"r²SCAN": 279.47, "RPBE": 279.49, "PBEsol": 279.5}, "shifts": [{"from": "the substrate's own line", "eV": {"RPBE": -0.5, "PBEsol": -0.49}, "initial-state_part_in_r²SCAN_eV": -0.51, "final-state_part_in_r²SCAN_eV": -0.01}], "in_r²SCAN": {"bader_charge_without_and_with_the_hole_e": [-0.26], "correction_for_the_hole's_images_already_included_eV": 0.0}}], "agreement_of_the_functionals": {"shifts_whose_sign_they_agree_on": 6, "shifts_whose_sign_they_disagree_on": 2, "other_shifts_within_0.1_eV_of_zero_in_one_or_more": 1, "their_mean_span": "0.16 eV, or 56% of the shifts' mean size"}, "clean_face's_top_atoms'_binding_energies_in_r²SCAN_eV": ["Ru bonded to 9 Ru, 0.0 Å deep: 279.65", "Ru bonded to 12 Ru, 2.0 Å deep: 280.16"], "structure": {"about": "In Å, with z along the outward normal. The atoms with lines are numbered, and the rest of the species and the slab's nearest atoms follow.", "cell_ang": [[10.788, 0.0, 0.0], [-5.394, 9.343, 0.0], [0.0, 0.0, 23.0]], "atoms": ["Ta1 0.00 0.00 0.00", "N2 0.25 2.28 -0.14", "C3 1.65 2.69 -0.08", "N4 -0.62 -0.28 1.98", "C5 -0.40 3.25 0.76", "Ru6 2.45 2.35 -2.52", "Ru7 -1.67 0.02 -2.33", "Ru8 -0.21 2.37 -2.36", "Ru9 1.10 -0.01 -2.50", "C 3.20 -0.23 0.38", "N 1.88 0.04 0.89", "C 2.11 0.56 2.24", "H 3.74 -0.95 1.01", "H 3.15 -0.70 -0.62", "H 3.82 0.67 0.31", "H 1.21 1.01 2.66", "H 2.90 1.32 2.22", "H 2.46 -0.23 2.91", "C -0.99 -3.21 0.39", "N 0.01 -2.31 -0.22", "C 1.30 -2.91 0.10", "H -1.98 -3.03 -0.03", "H -1.02 -3.10 1.48", "H -0.74 -4.25 0.14", "H 1.53 -2.88 1.18", "H 2.14 -2.38 -0.39", "H 1.34 -3.97 -0.21", "H -1.46 3.09 0.88", "H -0.25 4.27 0.38", "H 0.06 3.18 1.76", "H 1.77 3.74 -0.39", "H 2.33 1.98 -0.62", "H 2.05 2.63 0.94", "C -2.90 1.67 -0.20", "N -2.17 0.41 -0.25", "C -3.09 -0.54 0.38", "H -3.91 1.55 -0.66", "H -2.32 2.51 -0.66", "H -3.12 2.02 0.81", "H -3.41 -0.18 1.37", "H -4.00 -0.66 -0.23", "H -2.64 -1.52 0.50", "C -1.47 0.61 2.72", "C -0.10 -1.25 2.92", "H -1.92 1.37 2.09", "H -2.28 0.07 3.25", "H -0.90 1.14 3.50", "H 0.32 -0.77 3.81", "H -0.90 -1.91 3.28", "H 0.68 -1.87 2.48", "Ru -2.97 2.37 -2.53", "Ru 3.78 0.01 -2.52", "Ru 2.45 -2.34 -2.53", "Ru -0.23 -2.30 -2.40", "Ru -4.35 -0.02 -2.55", "Ru 6.47 4.67 -2.53", "Ru 1.07 4.73 -2.53", "Ru 3.80 3.13 -4.56", "Ru 1.08 -1.53 -4.57", "Ru -0.26 0.79 -4.54", "Ru 1.08 3.13 -4.56", "Ru 2.43 0.79 -4.58", "Ru -1.59 3.12 -4.54", "Ru 5.12 2.37 -2.53", "Ru -2.95 0.78 -4.58", "Ru 3.80 4.68 -2.52", "Ru -1.60 -1.53 -4.54", "Ru -2.99 -2.34 -2.52", "Ru -1.59 4.71 -2.52", "Ru -0.25 7.01 -2.53"]}, "run_times": ["the ground state of a slab in VASP, in PBEsol and then RPBE and then r²SCAN (110 atoms): 1,775 s on 16 vCPUs (AMD EPYC).", "a core hole of a slab in VASP, in PBEsol and then RPBE and then r²SCAN, 9 runs (110 atoms): 1,404 to 2,737 s each on 16 vCPUs (AMD EPYC, Intel Xeon)."]}